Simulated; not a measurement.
{"formula": "Ba2Cu3O4Cl2", "space_group": "I4/mmm", "property": "relaxed structure and ground state", "method": {"name": "rVV10", "program": "VASP 6.6.1", "in_general": "The crystal is relaxed with density functional theory in VASP, a plane-wave PAW code, using rVV10, a nonlocal van der Waals functional, with spin. DFT starts from a learned potential's guess (PET-MAD or PET-OMat) where that lies near the starting structure, and from the starting structure too where the guess goes far. A few collinear magnetic orders are tried wherever a moment survives, and the relaxation keeps the starting symmetry unless such an order lowers it. All this is at 0 K, for perfectly ordered crystals, without zero-point energy, spin–orbit coupling or a Hubbard U. VASP gives the energies, forces and stresses, and our own optimiser moves the atoms and the cell, with the stress corrected for the finite cutoff.", "caveats": ["The ground state's runs didn't search the filling of the open d or f shell, so a state of lower energy, perhaps with a gap, may have been missed."]}, "values": {"volume_Å3_per_atom": 19.64, "density_g_per_cm3": 4.61, "formation_energy_eV_per_atom": -1.707, "band_gap_eV": 0.0, "magnetic_order": "ferromagnetic", "net_spin_moment_μB_per_formula_unit": 0.74, "largest_atomic_spin_moment_μB": 0.45}, "structure": {"cell": {"a": 5.583, "c": 13.862}, "sites": [["Ba", "4e", 0, 0, 0.3586], ["Cu", "2a", 0, 0, 0], ["Cu", "4c", 0, 0.5, 0], ["O", "8h", 0.2461, 0.2461, 0], ["Cl", "4d", 0, 0.5, 0.25]], "relaxed_in": "rVV10", "starting_structure": "a measured one from the Crystallography Open Database", "before_relaxation": {"space_group": "I4/mmm", "cell": {"a": 5.517, "c": 13.808}, "sites": [["Ba", "4e", 0, 0, 0.36], ["Cu", "2a", 0, 0, 0], ["Cu", "4c", 0, 0.5, 0], ["O", "8h", 0.25, 0.25, 0], ["Cl", "4d", 0, 0.5, 0.25]]}}, "measured": ["Measured at an unlisted temperature: a = 5.517 Å and c = 13.808 Å (Kipka and Müller-Buschbaum, Zeitschrift für anorganische und allgemeine Chemie, 1976; COD 2002172). The relaxed volume is 2.8% larger. In the measured cell, the relaxed fractional coordinates put every atom within 0.03 Å of its measured place."], "notes_on_the_results": {"notes": ["Relaxed Ba₂Cu₃O₄Cl₂: space group I4/mmm, 11 atoms in the primitive cell, 19.64 Å³ per atom, 4.61 g/cm³", "Neighbours: Ba has 4 O at 2.80 Å and 4 Cl at 3.17 Å. Cu1 has 4 O at 1.94 Å [CuO₄ square]. Cu2 has 4 O at 1.97 Å [CuO₄ square]. O has 3 Cu (1 at 1.94 and 2 at 1.97 Å) and 2 Ba at 2.80 Å. Cl has 4 Ba at 3.17 Å. The shortest Cu–Cu distance is 2.79 Å, Ba–Cu 3.41 Å and Ba–Ba 3.92 Å.", "Formation energy: −1.707 eV per atom, from bcc Ba (space group Im-3m), fcc Cu (space group Fm-3m), O₂ molecules and Cl₂ molecules.", "Magnetism: undecided, since the lowest states are too close to rank with confidence. One has opposed spins and no net moment, and the results here are for another, which is ferromagnetic, with a net moment of 0.74 μB per formula unit (μ₀M = 0.040 T). The moments within atomic spheres, whose radii are about 0.4 of each atom's shortest bond and so grow with it, are Cu1 0.45, O 0.06 μB.", "This is the lowest state found from ten collinear starts. On the structure relaxed from parallel spins, rougher runs with fewer k-points give the states these energies in meV per magnetic atom, by the share of Cu1–Cu1 pairs that are opposed: parallel, 0; none at 5.58 Å and all at 7.98 Å, +0.4; half at 5.58 Å and 1/4 at 7.98 Å, +9.9; all at 5.58 Å and half at 7.98 Å, +18.9. With the full k-points, and relaxed only where that promised a gain, the best other state lies 0.5 meV per magnetic atom higher. The list leaves out the state without moments, which lies at +52. The atoms that count as magnetic here are 1/3 of the Cu.", "Band gap (rVV10): none, so it is a metal. Its electrons could fill whole bands, but these overlap the next by at least 0.90 eV. The density of states at the Fermi level, averaged over about 0.1 eV, is 0.24 per eV per atom. Its spin polarisation is 46%, in favour of the majority spin."]}, "run_times": {"this_calculation": ["VASP, rVV10 single point, 8 runs (11 atoms): from 42 s (75 k-points, light settings) to 3.0 min (75 k-points, spin-polarised, light settings) on 16 vCPUs, summing to 14 min.", "VASP, rVV10 single point, 8 runs (spin-polarised): from 2.0 min (22 atoms, 32 k-points, light settings) to 39 min (44 atoms, 108 k-points) on 32 vCPUs, summing to 79 min.", "The learned potential PET-OMat, finite-difference Hessian to precondition DFT's relaxation (11 atoms): 10 s on 4 vCPUs (Intel Xeon).", "VASP, rVV10 relaxation (11 atoms, 100 k-points, spin-polarised, 4 steps): 7.5 min on 16 vCPUs (Intel Xeon).", "VASP, rVV10 single point with band energies (11 atoms, 432 k-points, bands at 60 k-points, spin-polarised): 6.1 min on 16 vCPUs (AMD EPYC).", "Together these used 50 vCPU-hours."]}}